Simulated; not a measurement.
{"title": "GaF₃ leaving (*F)(*O)₂(*OH)GaF₂, on bare β-Ga₂O₃(010) (after 3 HF)", "sort": "desorption of a product", "process": "chemical etching, by neutral molecules or atoms in a vacuum, with no ions, light or solvent", "equation": "(*F)(*O)₂(*OH)GaF₂ → the surface without it + GaF₃(g)", "notation": "A star marks an atom that is bound to the rest of the solid, a dot a dangling bond, and (g) one molecule or atom in the gas.", "surface": "bare β-Ga₂O₃(010). The surface had already been through *Ga + *O + HF(g) → *Ga–F + *O–H. Then came *GaF + *O + HF(g) → *GaF–F + *O–H. Then came *GaF₂ + *O + HF(g) → *GaF₂–F + *O–H. Each earlier step gave the lowest such product that a search found, whatever its barrier.", "series": [{"series": "A surface atom desorbs with its end groups (the earlier steps: 3 × HF on one cation; what leaves with it: F₃)", "what_changes": "the surface and its site", "here": "bare β-Ga₂O₃(010); Ga"}, {"series": "A surface atom desorbs with its end groups (the surface: bare β-Ga₂O₃(010); the earlier steps: 3 × HX on one Ga; what leaves with it: X₃; the atom: Ga)", "what_changes": "the halogen X", "here": "F"}], "method": {"slab": "The slab was cut from the bulk crystal, with 6 planes, of which the lowest 2 are held. Its back is bare and relaxed. For this record DFT relaxed all but the 40 held atoms of the slab's 126 (Ga₄₈H₃O₇₂F₃), in a periodic cell of 11.59 by 12.21 Å at 104° (1.37 nm²) that is 22.5 Å high. The cell's sides and the held atoms' places were set beforehand, with our DFT code, another plane-wave PAW code.", "dft": "Plane-wave PAW DFT in VASP 6.6.1, with a cutoff of 500 eV, the Γ point alone, Gaussian smearing of 0.01 eV and a dipole correction. Each gas is one molecule in a box, at the same cutoff. The PAW datasets are VASP's F_GW_new, Ga_d, H_GW and O_GW_new, whose projectors are applied in real space on slabs. Structures were converged on r²SCAN+rVV10's own forces, to 0.03 eV/Å unless a doubt says otherwise, by our optimiser, in which a learned potential only chooses the next point. Each energy is then a single point from a fresh start, with its total moment held at a whole number. Where a closed shell on a slab had orbitals that polarise easily, or a narrow gap, a start with opposed moments was tried too, and a triplet if that won, if the gap was narrow or, in r²SCAN+rVV10, if one atom had filled and empty levels close together. A molecule with a small gap was tried at other total moments. Other methods began from r²SCAN+rVV10's moments, and on a slab kept an open shell's total. The lowest state is given, and that search can miss a lower one. The values in HSE06-D3(BJ), rev-vdW-DF2 and RPBE are such single points on r²SCAN+rVV10's structures, and not those methods' own minima or saddles. RPBE has no dispersion term, so can put a state that dispersion binds, as it does a large adsorbed molecule, far too high. Short launches in RPBE start each run, seed its spins, and print the charges of r²SCAN+rVV10's orbitals, which they then hold still. Their energies and forces, of which VASP can warn, aren't used. HSE06's exact exchange is on VASP's coarser grid (PRECFOCK = Fast), which by an estimate puts about 1% of such cases off by 0.02 to 0.05 eV, or over 10% of a small value.", "search": "Paths were searched with the potential PET-MAD (PET-MAD-S 1.6, learned from r²SCAN without spin), with D3(BJ) added. From 1 choice of reacting atoms it relaxed 98 poses with the bonds half made, tried to climb from 4 of them to saddles, and drove the bonds from 10 other starts, and found 4 paths, repeats included. 2 of the lowest paths were then tried in DFT. The record gives the lowest, preferring those without side reactions. Each saddle has a negative curvature in DFT, and was followed down on both sides. A lower path, or another reaction altogether, may exist. Beside those counts, a second search from 21 new starts, with another learned potential, offered DFT one further path. The path that is given came from it. The lowest product was also sought by a second search, from new starts.", "zero_point_terms": "They are harmonic, from the vibrations of 8 atoms at and around the reacting bonds, with all the others held. DFT's are from central differences of 0.03 Å, which soften the turning of an X–H, so that a free H₂'s or HF's reads up to about 200i cm⁻¹. None is given for a value whose free molecule isn't wholly among those atoms. "}, "known_errors": ["This sort of step hasn't been checked against measurements. Where 17 saddles from the same search were set against experiments, mostly for small molecules on silicon and metals, r²SCAN+rVV10's energy from the gas was off by 0.38 eV on average (70% of their mean size), and too low in 16. These checks, and any counts of repeated searches, are from calculations in our DFT code, another code. The quickest 26 of 28 steps that were searched afresh in both codes had the same sort of outcome, though in one a search found only a part of the path. Their r²SCAN+rVV10 barriers and other energies differed by a mean 0.018 eV (under 2%), and by at most 0.05 eV but for two reaction energies (0.13 and 0.28 eV), whose searches probably found different products. The other 2 weren't compared.", "In a random 44 steps with a whole barrier, a harder search from another seed moved that by a mean 0.04 eV (3%), and lowered no highest saddle by over 0.05 eV, but in two it found only a barrier 0.3 or 0.5 eV (5 or 48%) higher. Of eight with a partial or stray path, it lowered one by 1.05 eV (75% of those barriers' mean). Of 11 with no barrier, it gave a saddle in one. ", "Energies are electronic ones, extrapolated to no smearing, with no zero-point, thermal or entropy terms and no spin–orbit coupling. They hold for this slab and coverage, and the slab's size wasn't varied for this case.", "A surface that earlier steps prepared may not be in its lowest form. "], "doubts": ["Some of these results are doubtful; see the notes after them."], "reacting_bonds": {"mechanism_searched": "The reacting Ga atom and its F₃ are drawn away from every atom that holds them. They may rest on others before they desorb.", "site_and_mechanism": "directly", "bonds_to_break": ["Ga105–O91", "Ga105–O95", "Ga105–O119", "F121–Ga87", "F121–Ga101"]}, "outcome": "One saddle was found on the path. The step's largest rise is from the surface before the step to the products apart. The group first moves to another site (Ga105–O118, Ga105–O120 and Ga106–F125 formed), so the saddles are those of that move, and not of its leaving.", "values": [{"quantity": "barrier, for a move to another site", "definition": "The energy of the saddle less that of the surface before the step.", "eV": {"r²SCAN+rVV10": 1.99, "HSE06-D3(BJ)": 1.86, "rev-vdW-DF2": 1.69, "RPBE": 1.08}}, {"quantity": "reverse barrier, for a move to another site", "definition": "The energy of the saddle less that of the path's end.", "eV": {"r²SCAN+rVV10": 1.16, "HSE06-D3(BJ)": 1.12, "rev-vdW-DF2": 1.03, "RPBE": 1.0}}, {"quantity": "largest rise", "definition": "Each method's own largest rise from one state to a later one, between the reactants and the products, among the states that it calculated. In r²SCAN+rVV10 it's from the surface before the step to the products apart.", "eV": {"r²SCAN+rVV10": 4.09, "HSE06-D3(BJ)": 3.68, "rev-vdW-DF2": 3.33, "RPBE": 1.74}, "agreement": "The slab's 3 methods with dispersion span 0.76 eV, or 19% of r²SCAN+rVV10's value."}, {"quantity": "reaction energy", "definition": "The energy of the products apart less that of the surface before the step. It's negative where the step releases energy. The surface after is the lowest of 4 relaxed forms.", "eV": {"r²SCAN+rVV10": 4.09, "HSE06-D3(BJ)": 3.68, "rev-vdW-DF2": 3.33, "RPBE": 1.74}, "agreement": "The slab's 3 methods with dispersion agree on the sign, and span 0.76 eV, or 19% of r²SCAN+rVV10's value. RPBE, without dispersion, has the same sign as r²SCAN+rVV10."}, {"quantity": "reaction energy before anything leaves, for a move to another site", "definition": "The energy of the path's end less that of the surface before the step.", "eV": {"r²SCAN+rVV10": 0.83, "HSE06-D3(BJ)": 0.74, "rev-vdW-DF2": 0.66, "RPBE": 0.08}}, {"quantity": "desorption energy of what leaves", "definition": "The energy of the products apart less that of the path's end. It includes the surface's relaxation afterwards, and no barrier to it was searched for.", "eV": {"r²SCAN+rVV10": 3.26, "HSE06-D3(BJ)": 2.94, "rev-vdW-DF2": 2.67, "RPBE": 1.67}, "agreement": "The slab's 3 methods with dispersion agree on the sign, and span 0.59 eV, or 18% of r²SCAN+rVV10's value. RPBE, without dispersion, has the same sign as r²SCAN+rVV10."}], "notes": ["A separate search over sites and conformers found no product of this equation alone that lies more than 0.05 eV below this path's.", "No rate is given, since the barrier or the vibrations that were calculated don't support one."], "states": {"about": "All of these are r²SCAN+rVV10's, unless a key names another method. An atom's number is its place in the cell, and a bonded neighbour is any atom within about 1.3 times the sum of the covalent radii, which at a saddle can be a mere contact. Energies count from the surface before the step, with any arriving gas far away. An imaginary wavenumber is from DFT's curvature along a direction that the optimiser's model gave, so its size is roughly a lower limit. Stiff vibrations are the harmonic ones above 1300 cm⁻¹, of the atoms around the reacting bonds alone. A slab's gap and edges are those of the whole thin slab at its k-points, surface states and underside included, so they aren't the material's own. Where a molecule has no bound empty level, its LUMO is a state of its box. The dipole is the whole cell's, and is positive where its positive end is on top. Bader's charges are from VASP's smooth valence density, in basins that critic2 found, and in tests lay up to 0.23 e from those of our DFT code (about 6% of Si's, and 10% of H's). ", "in_order": [{"state": "the surface before the step", "is": "a minimum", "energy_eV": 0.0, "lengths_Å": {"Ga105–O91": 1.91, "Ga105–O95": 2.23, "Ga105–O119": 1.98, "F121–Ga87": 2.07, "F121–Ga101": 2.19}, "stiff_vibrations_per_cm": [3033], "bonded_neighbours_Å": {"Ga87": "O109 1.89, O97 1.93, O95 1.96, O69 1.97, O73 2.13, F121 2.07", "O91": "Ga84 1.83, Ga105 1.91, Ga65 1.92", "O95": "Ga83 1.86, Ga87 1.96, Ga65 2.09, Ga105 2.23", "Ga101": "O99 1.83, O110 1.86, O113 1.92, O111 1.98, F121 2.19", "Ga105": "F123 1.78, F125 1.89, F121 2.05, O91 1.91, O119 1.98, O95 2.23", "O119": "H124 1.00, Ga81 1.85, Ga105 1.98", "F121": "Ga105 2.05, Ga87 2.07, Ga101 2.19"}, "bader_charges_e": {"Ga87": 2.0, "O91": -1.29, "O95": -1.3, "Ga101": 1.96, "Ga105": 2.06, "O119": -1.3, "F121": -0.8}, "gap_eV": {"r²SCAN+rVV10": 1.89, "HSE06-D3(BJ)": 3.08}, "band_edges_from_the_vacuum_eV": {"r²SCAN+rVV10": {"highest_filled": -6.68, "lowest_empty": -4.79}, "HSE06-D3(BJ)": {"highest_filled": -7.49, "lowest_empty": -4.41}}, "dipole_e_Å": -0.2, "angles_deg": {"Ga105–O119–Ga81": 119}}, {"state": "the path's start", "is": "a minimum", "energy_eV": 0.0, "lengths_Å": {"Ga105–O91": 1.91, "Ga105–O95": 2.22, "Ga105–O119": 1.98, "F121–Ga87": 2.07, "F121–Ga101": 2.2}}, {"state": "the saddle", "is": "a saddle", "energy_eV": 1.99, "lengths_Å": {"Ga105–O91": 2.87, "Ga105–O95": 4.45, "Ga105–O119": 3.21, "F121–Ga87": 4.04, "F121–Ga101": 3.06}, "stiff_vibrations_per_cm": [3593], "bonded_neighbours_Å": {"Ga87": "O95 1.88, O109 1.89, O69 1.90, O97 1.93, O73 2.10", "O91": "Ga84 1.77, Ga65 1.88", "O95": "Ga83 1.84, Ga87 1.88, Ga65 1.98", "Ga101": "O99 1.83, O110 1.84, O113 1.89, O111 1.90", "Ga105": "F123 1.78, F121 1.80, F125 1.84, O118 1.89", "O119": "H124 0.97, Ga81 1.88, Ga108 2.14", "F121": "Ga105 1.80"}, "bader_charges_e": {"Ga87": 1.95, "O91": -1.27, "O95": -1.27, "Ga101": 1.94, "Ga105": 2.04, "O119": -1.31, "F121": -0.74}, "gap_eV": {"r²SCAN+rVV10": 1.79, "HSE06-D3(BJ)": 2.97}, "dipole_e_Å": 0.06, "other_bonds_since_the_reactants": "Ga105–O118 and Ga108–O119 formed"}, {"state": "the path's end", "is": "a minimum", "energy_eV": 0.83, "lengths_Å": {"Ga105–O91": 4.37, "Ga105–O95": 6.54, "Ga105–O119": 4.23, "F121–Ga87": 6.02, "F121–Ga101": 3.98}, "stiff_vibrations_per_cm": [3794], "bonded_neighbours_Å": {"Ga87": "O109 1.87, O95 1.88, O69 1.89, O97 1.97, O73 2.11", "O91": "Ga84 1.77, Ga65 1.86", "O95": "Ga83 1.84, Ga87 1.88, Ga65 1.99", "Ga101": "O99 1.82, O110 1.83, O111 1.89, O113 1.91", "Ga105": "F123 1.75, F121 1.86, F125 2.02, O120 1.92, O118 1.93", "O119": "H124 0.96, Ga81 1.85, Ga108 2.24", "F121": "Ga105 1.86"}, "bader_charges_e": {"Ga87": 1.94, "O91": -1.27, "O95": -1.28, "Ga101": 1.93, "Ga105": 2.04, "O119": -1.28, "F121": -0.77}, "gap_eV": {"r²SCAN+rVV10": 1.81, "HSE06-D3(BJ)": 2.99}, "dipole_e_Å": -0.09, "other_bonds_since_the_reactants": "Ga102–O112, Ga105–O118, Ga105–O120, Ga106–F125 and Ga108–O119 formed"}, {"state": "the surface after the step", "is": "a minimum", "stiff_vibrations_per_cm": [3583], "bonded_neighbours_Å": {"Ga87": "O109 1.88, O69 1.89, O95 1.90, O97 1.92, O73 2.13", "O91": "H126 0.98, Ga84 1.86, Ga65 2.00", "O95": "Ga83 1.85, Ga87 1.90, Ga65 1.97", "Ga101": "O110 1.78, O99 1.85, O111 1.92, O113 1.95", "O119": "H124 0.97, Ga81 1.78"}, "bader_charges_e": {"Ga87": 1.94, "O91": -1.34, "O95": -1.28, "Ga101": 1.89, "O119": -1.27}, "gap_eV": {"r²SCAN+rVV10": 1.85, "HSE06-D3(BJ)": 3.03}, "band_edges_from_the_vacuum_eV": {"r²SCAN+rVV10": {"highest_filled": -6.25, "lowest_empty": -4.4}, "HSE06-D3(BJ)": {"highest_filled": -7.04, "lowest_empty": -4.01}}, "dipole_e_Å": 0.11, "other_bonds_since_the_reactants": "O90–Ga104 and O91–H126 formed, and O110–H126 parted"}, {"state": "the leaving gas", "is": "a molecule of GaF₃", "bonded_neighbours_Å": {"Ga105": "F121 1.73, F125 1.73, F123 1.73", "F121": "Ga105 1.73"}, "bader_charges_e": {"Ga105": 2.03, "F121": -0.68}, "homo_lumo_gap_eV": {"r²SCAN+rVV10": 6.93, "HSE06-D3(BJ)": 8.45}}]}, "structures": {"about": "Positions in Å of the reacting groups and the atoms that hold them, with the vacuum along +z. The minima and saddles are r²SCAN+rVV10's. The slab is periodic in its plane, so two bonded atoms may be printed a cell apart.", "the path's start": "Ga65 2.99 4.06 10.65; O69 0.12 1.93 10.71; O73 2.76 2.09 10.64; Ga81 2.96 6.94 12.25; Ga83 0.08 4.90 12.36; Ga84 5.78 5.02 12.42; Ga87 1.36 1.90 12.24; O91 4.21 4.12 12.13; O95 1.61 3.85 12.21; O97 1.56 -0.02 12.18; O99 4.19 -0.08 12.07; Ga101 4.48 0.35 13.82; Ga105 3.21 4.01 13.75; Ga106 -2.86 4.09 13.45; Ga108 5.79 7.88 13.48; O109 0.31 1.83 13.80; O110 5.87 1.59 13.86; O111 5.46 -1.37 13.90; O113 2.90 0.05 14.87; O118 5.82 6.15 13.83; O119 2.83 5.96 13.81; O120 8.75 5.83 13.84; F121 3.13 2.01 13.32; F123 2.11 3.69 15.11; H124 1.87 5.97 14.08; F125 4.84 3.70 14.63", "the saddle": "Ga65 3.03 4.05 10.82; O69 0.07 1.93 10.65; O73 2.75 2.08 10.66; Ga81 2.93 7.10 12.32; Ga83 0.12 4.96 12.36; Ga84 5.82 4.85 12.11; Ga87 1.26 1.98 12.13; O91 4.33 3.90 12.17; O95 1.55 3.84 12.11; O97 1.59 0.08 12.14; O99 4.23 0.04 12.14; Ga101 4.66 0.35 13.89; Ga105 4.96 4.62 14.87; Ga106 -2.85 4.08 13.50; Ga108 5.52 7.75 13.48; O109 0.39 1.85 13.81; O110 6.06 1.54 13.85; O111 5.50 -1.36 13.93; O113 2.96 0.33 14.71; O118 5.72 5.88 13.68; O119 3.51 7.38 14.08; O120 8.72 5.83 13.89; F121 3.95 3.14 14.91; F123 4.21 5.70 16.07; H124 3.34 6.82 14.86; F125 6.56 3.75 15.11", "the path's end": "Ga65 3.06 4.07 10.81; O69 0.06 1.99 10.61; O73 2.75 2.09 10.65; Ga81 2.93 7.11 12.32; Ga83 0.14 5.01 12.35; Ga84 5.81 4.78 12.31; Ga87 1.21 2.02 12.10; O91 4.34 3.82 12.13; O95 1.56 3.87 12.12; O97 1.54 0.08 12.06; O99 4.17 0.05 12.14; Ga101 4.66 0.35 13.87; Ga105 7.23 5.35 15.03; Ga106 -2.60 3.79 13.58; Ga108 5.55 7.79 13.56; O109 0.43 1.76 13.78; O110 6.02 1.58 13.90; O111 5.38 -1.39 13.92; O113 2.93 0.40 14.68; O118 6.01 6.03 13.70; O119 3.49 7.08 14.07; O120 8.67 5.73 13.81; F121 6.11 3.86 15.08; F123 7.07 6.49 16.36; H124 3.32 6.31 14.62; F125 8.62 3.94 15.43"}, "notes_on_the_results": {"doubts": ["By the surface after the step, O110–H126 parted too. The equation doesn't show that, and the energies include it."]}, "run_times": ["search for the lowest product with the learned potential PET-MAD and D3(BJ), 4 runs (122 to 126 atoms): 308 to 560 s each on 16 vCPUs (AMD EPYC, Intel Xeon).", "r²SCAN+rVV10 relaxation in VASP, with the learned potential PET-MAD choosing the steps, 16 runs (120 to 126 atoms): 604 to 2,485 s each on 32 vCPUs (AMD EPYC, Intel Xeon).", "r²SCAN+rVV10 single point in VASP, after a rough start in RPBE, 20 runs (120 to 126 atoms): 443 to 3,486 s each on 32 vCPUs (AMD EPYC, Intel Xeon).", "r²SCAN+rVV10 relaxation of a molecule in VASP, with the learned potential PET-MAD choosing the steps, 3 runs (2 to 4 atoms): 112 to 383 s each on 8 vCPUs (AMD EPYC, Intel Xeon).", "r²SCAN+rVV10 single point of a molecule in VASP, after a rough start in RPBE, 3 runs (2 to 4 atoms): 94 to 208 s each on 8 vCPUs (AMD EPYC, Intel Xeon).", "relaxations with the learned potential PET-MAD and D3(BJ) (126 atoms): 251 s on 8 vCPUs (AMD EPYC).", "search for the step's paths with the learned potential PET-MAD and D3(BJ) (126 atoms): 1,670 s on 16 vCPUs (Intel Xeon).", "starts for a second search with the learned potential PET-MAD and D3(BJ) (126 atoms): 286 s on 8 vCPUs (AMD EPYC).", "searches for saddles and their ends with a learned potential, and not DFT (126 atoms): 56 s on one shared H100.", "single points on a second search's paths with the learned potential PET-MAD and D3(BJ) (126 atoms): 127 s on 4 vCPUs (AMD EPYC).", "r²SCAN+rVV10 search for saddles and their ends in VASP, with the learned potential PET-MAD choosing the steps (126 atoms): 20,598 s on 32 vCPUs (AMD EPYC).", "first guesses at the step's saddles with the learned potential PET-MAD and D3(BJ) (126 atoms): 160 s on 16 vCPUs (AMD EPYC).", "relaxations with a learned potential, and not DFT (122 atoms): 7 s on one shared H100.", "checks of the proposed structures with the learned potential PET-MAD and D3(BJ) (126 atoms): 49 s on 8 vCPUs (AMD EPYC).", "rev-vdW-DF2 single point of a molecule in VASP, after a rough start in RPBE (4 atoms): 56 s on 8 vCPUs (AMD EPYC).", "RPBE single point of a molecule in VASP, after a rough start in RPBE (4 atoms): 45 s on 8 vCPUs (AMD EPYC).", "HSE06-D3(BJ) single point of a molecule in VASP, after a rough start in RPBE (4 atoms): 59 s on 8 vCPUs (AMD EPYC).", "rev-vdW-DF2 single point in VASP, after a rough start in RPBE, 4 runs (122 to 126 atoms): 569 to 739 s each on 16 vCPUs (AMD EPYC).", "RPBE single point in VASP, after a rough start in RPBE, 4 runs (122 to 126 atoms): 470 to 600 s each on 16 vCPUs (AMD EPYC, Intel Xeon).", "HSE06-D3(BJ) single point in VASP, after a rough start in RPBE, 4 runs (122 to 126 atoms): 1,159 to 2,162 s each on 32 vCPUs (AMD EPYC, Intel Xeon).", "r²SCAN+rVV10 force constants by finite differences in VASP, 4 runs (122 to 126 atoms): 8,878 to 14,703 s each on 32 vCPUs (AMD EPYC, Intel Xeon).", "r²SCAN+rVV10 force constants by finite differences in VASP (4 atoms): 633 s on 8 vCPUs (AMD EPYC)."]}